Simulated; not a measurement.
{"title": "Au dissolved in ε-TaN", "series": ["Au in conducting nitrides, between the sites", "Au in conducting nitrides, on a metal's site", "Au in conducting nitrides, on a non-metal's site", "Guests in ε-TaN, between the sites", "Guests in ε-TaN, on the N site", "Guests in ε-TaN, on the Ta site"], "method": "Plane-wave PAW DFT in our DFT code, in a neutral periodic cell of the ideal crystal, of fixed size, at 0 K, with no zero-point energy or spin–orbit coupling. The learned potentials PET-MAD-S 1.6 and PET-OMat-S 1.0 proposed starting structures, and give none of the values. r²SCAN relaxed them with quicker settings: a 2×2×2 k-mesh, a smearing of 0.2 eV, coarser grids, larger cores for a host's late metals, and plane waves that fade out around 390 eV. r²SCAN's energies are single points at those structures, on a 5×4×4 mesh (interpolated from a coarser one) with that cutoff at 510 eV and a search for lower electronic and magnetic states, and are extrapolated from a smearing of 0.1 eV to none. PBEsol, RPBE and optB86b-vdW gave single points on the coarse mesh, with spin only where r²SCAN has moments and with those structures stretched to each one's own lattice, and take r²SCAN's correction for the mesh. Tantalum has 13 valence electrons.", "definitions": "A solution energy is that of putting one guest atom in the crystal, and is positive where that costs energy. The guest comes from face-centred cubic Au. A removed host atom goes to a reservoir at either of two limits. Each is where the host meets that pure element (body-centred cubic Ta; N₂ gas) or, if that comes first, where the other element's vacancies cost nothing. Each method has its own limits, which are named as in r²SCAN. These are outer bounds, which ignore antisites, the host's other compounds and any that the guest would form. A relaxation volume is by how much the defect would swell the crystal at a fixed shape (which the bulk modulus also assumes), from the cell's pressure. The strain energy is roughly what that swelling would take off the solution energy, and hasn't been taken off. A route's highest saddle includes the making of any vacancy, and so is its activation energy in equilibrium, along its easiest direction. Routes and sites that aren't listed aren't compared, and may be lower.", "known_errors": "These solution energies haven't been checked against measurements. Interstitials' barriers in compounds haven't been checked against measurements. In compounds, activation energies were on average 51% off the measured ones, and 9 of 10 were too high. That misses our mark for the values. In tests, a final mesh 1.6 times as dense moved 9 solution energies by 0.03 eV on average (0.9% of their size, and 0.06 eV at most). Cells of twice the size moved 15 solution energies by 0.05 eV on average (1.4% of their size, and 0.19 eV at most). VASP in our DFT code's place moved 9 solution energies by 0.01 eV on average (0.3% of their size, and 0.03 eV at most).", "doubts": ["Some of these results are doubtful; see the notes after them."], "host": {"name": "ε-TaN", "structure": "the hexagonal ε phase", "space_group": "P-62m (189)", "r²SCAN lattice constants, Å": [5.201, 5.201, 2.909], "r²SCAN bulk modulus, GPa": 324, "supercell": "270 sites, at least 14.55 Å from their images", "formation energy, eV per atom": {"r²SCAN": -1.35, "PBEsol": -1.34, "RPBE": -0.98, "optB86b-vdW": -1.34}, "r²SCAN mean Bader charges, e": {"Ta": 1.72, "N": -1.72}, "r²SCAN chemical potentials, in eV from the pure elements'": {"Ta-rich": {"Ta": 0.0, "N": -2.7}, "N-rich": {"Ta": -2.7, "N": 0.0}}}, "sites": {"on the Ta site": {"solution energy, eV": {"against pure Ta": {"r²SCAN": 5.3, "PBEsol": 4.95, "RPBE": 4.82, "optB86b-vdW": 4.97}, "Ta-rich": {"r²SCAN": 5.3, "PBEsol": 4.95, "RPBE": 4.82, "optB86b-vdW": 4.97}, "N-rich": {"r²SCAN": 2.6, "PBEsol": 2.26, "RPBE": 2.85, "optB86b-vdW": 2.29}}, "agreement": "r²SCAN, PBEsol, RPBE and optB86b-vdW put its value against pure Ta from 4.82 to 5.30 eV, a spread of 9% of r²SCAN's value.", "in r²SCAN": {"guest's nearest atoms' distances, Å": {"N": [2.04, 2.04, 2.6]}, "guest's Bader charge, e": -0.09, "guest's Bader volume, Å³": 18.3, "guest's moment, μB": 0.0, "relaxation volume, Å³": 3.1, "those distances in the perfect crystal, Å": {"N": [2.04, 2.04, 2.04]}, "guest's distance from the site, Å": 0.44, "largest move of a host atom, Å": 0.18, "strain energy of the fixed cell, eV": 0.0, "atoms around the guest (x y z from it, Å)": "N 1.99 0.43 0.00; N -1.37 -1.51 0.00; N -1.30 2.25 0.00; N 1.38 -2.40 0.00; Ta -0.23 0.39 2.93; Ta -0.23 0.39 -2.93; Ta 2.41 -1.12 1.45; Ta 2.40 -1.12 -1.46; Ta -0.23 -2.65 1.45; Ta -0.23 -2.65 -1.46; Ta 2.40 1.91 1.46; Ta 2.40 1.91 -1.46; Ta -2.85 -1.12 1.46; Ta -2.85 -1.12 -1.46; N 1.36 3.12 0.00; N -3.38 0.38 0.00; N 1.82 0.39 2.89; N 1.82 0.39 -2.89; N -1.25 -1.39 2.89; N -1.25 -1.39 -2.89", "each Wyckoff site's energy over the lowest, with the quicker settings, eV": [["1a", 0.0], ["2d", 1.59]]}}, "on the N site": {"solution energy, eV": {"against pure N": {"r²SCAN": 9.82, "PBEsol": 9.43, "RPBE": 8.61, "optB86b-vdW": 9.41}, "Ta-rich": {"r²SCAN": 7.12, "PBEsol": 6.74, "RPBE": 6.65, "optB86b-vdW": 6.73}, "N-rich": {"r²SCAN": 9.82, "PBEsol": 9.43, "RPBE": 8.61, "optB86b-vdW": 9.41}}, "agreement": "r²SCAN, PBEsol, RPBE and optB86b-vdW put its value against pure N from 8.61 to 9.82 eV, a spread of 12% of r²SCAN's value.", "in r²SCAN": {"guest's nearest atoms' distances, Å": {"Ta": [2.31, 2.52, 2.52, 2.52, 2.53], "N": [2.82, 2.82, 2.98, 2.98]}, "guest's Bader charge, e": -1.38, "guest's Bader volume, Å³": 19.7, "guest's moment, μB": 0.0, "relaxation volume, Å³": 17.8, "those distances in the perfect crystal, Å": {"Ta": [2.04, 2.16, 2.16, 2.16, 2.16]}, "guest's distance from the site, Å": 0.52, "largest move of a host atom, Å": 0.79, "strain energy of the fixed cell, eV": 0.1, "atoms around the guest (x y z from it, Å)": "Ta 1.16 -2.00 0.01; Ta -2.01 0.17 -1.52; Ta 0.86 1.83 -1.52; Ta -2.01 0.17 1.52; Ta 0.85 1.83 1.52; N -2.48 -1.34 0.00; N 2.40 1.48 0.00; N -0.28 0.48 -2.93; N -0.27 0.48 2.93; N 0.24 3.23 0.00; N -2.92 1.41 0.00; Ta 0.75 -1.30 -2.87; Ta 0.75 -1.30 2.88; N -0.36 -3.33 0.00; N 3.07 -1.35 0.00"}}, "added, as an interstitial": {"solution energy, eV": {"r²SCAN": 9.71, "PBEsol": 9.31, "RPBE": 9.05, "optB86b-vdW": 9.19}, "agreement": "r²SCAN, PBEsol, RPBE and optB86b-vdW put it from 9.05 to 9.71 eV, a spread of 7% of r²SCAN's value.", "in r²SCAN": {"form": "The guest is on a site of N, 0.53 Å from its centre. Empty or shared site: Ta (1.5 Å from the guest). An atom of Ta (2.3 Å from the guest) lies off the sites, 2.02 Å from an atom of N. An atom of N (2.7 Å from the guest) lies off the sites, 2.01 Å from an atom of Ta.", "guest's nearest atoms' distances, Å": {"Ta": [2.31, 2.53, 2.53, 2.56, 2.56], "N": [2.66, 2.83, 2.83]}, "guest's Bader charge, e": -1.23, "guest's Bader volume, Å³": 19.3, "guest's moment, μB": 0.0, "relaxation volume, Å³": 23.6, "atoms around the guest (x y z from it, Å)": "Ta 1.15 1.99 0.20; Ta -2.06 -0.16 -1.46; Ta 0.90 -1.86 -1.46; Ta -2.00 -0.18 1.58; Ta 0.84 -1.83 1.58; N -1.14 -1.97 -1.36; N 2.41 -1.48 0.07; N -2.49 1.34 0.07; N -0.23 -0.41 -2.98; N -0.28 -0.48 2.99; Ta 0.76 1.31 -2.86; N 0.27 -3.29 0.13; N -2.98 -1.41 0.13; Ta 0.76 1.31 2.95; N 3.05 1.34 0.05; N -0.37 3.32 0.05", "strain energy of the fixed cell, eV": 0.18}}}, "compared": {"Ta-rich": {"lowest of these sites": {"r²SCAN": "Ta site", "PBEsol": "Ta site", "RPBE": "Ta site", "optB86b-vdW": "Ta site"}, "each route's highest saddle over the guest on its lowest site, eV": {"as an interstitial": {"r²SCAN": 7.76, "PBEsol": 7.59, "RPBE": 7.35, "optB86b-vdW": 7.4}, "by Ta vacancies": {"r²SCAN": 6.63, "PBEsol": 6.78, "RPBE": 5.82, "optB86b-vdW": 6.52}}, "lowest of these routes": {"r²SCAN": "by Ta vacancies", "PBEsol": "by Ta vacancies", "RPBE": "by Ta vacancies", "optB86b-vdW": "by Ta vacancies"}}, "N-rich": {"lowest of these sites": {"r²SCAN": "Ta site", "PBEsol": "Ta site", "RPBE": "Ta site", "optB86b-vdW": "Ta site"}, "each route's highest saddle over the guest on its lowest site, or in a pair with a vacancy where that lies lower, eV": {"as an interstitial": {"r²SCAN": 10.69, "PBEsol": 10.39, "RPBE": 9.31, "optB86b-vdW": 10.26}, "by Ta vacancies": {"r²SCAN": 4.16, "PBEsol": 4.2, "RPBE": 3.85, "optB86b-vdW": 4.02}}, "such a pair's depth under the lowest site, with its vacancy paid for and with no clusters, eV": {"on Ta sites": {"r²SCAN": 0.24, "PBEsol": 0.11, "RPBE": -0.05, "optB86b-vdW": 0.18}}, "lowest of these routes": {"r²SCAN": "by Ta vacancies", "PBEsol": "by Ta vacancies", "RPBE": "by Ta vacancies", "optB86b-vdW": "by Ta vacancies"}}}, "notes_on_the_results": {"doubts": ["The route as an interstitial has doubts, which its own record lists.", "The route by Ta vacancies has doubts, which its own record lists."]}, "run_times": ["r²SCAN relaxation of the perfect supercell, in our DFT code (270 atoms): 568 s on 16 vCPUs (AMD EPYC).", "r²SCAN single points at the full cutoff, on the fine mesh with a search for lower electronic states, and on the coarse mesh, in our DFT code (270 atoms): 63 s on one H200.", "single points in PBEsol, RPBE, optB86b-vdW, in our DFT code, 3 runs (270 atoms): 982 to 1,298 s each on 8 vCPUs (AMD EPYC, Intel Xeon).", "relaxations of a reference crystal or molecule in each functional, in our DFT code, 8 runs (1 to 6 atoms): 5 to 84 s each on 8 vCPUs (AMD EPYC, Intel Xeon).", "a search for single sites' forms with the learned potential PET-OMat-S 1.0, which only proposes structures, 2 runs (270 atoms): 165 to 380 s each on 4 vCPUs (AMD EPYC).", "r²SCAN relaxations of one site, in our DFT code, 2 runs (270 atoms): 409 to 2,383 s each on 8 vCPUs (AMD EPYC).", "r²SCAN single points at the full cutoff, on the fine mesh with a search for lower electronic states, and on the coarse mesh, in our DFT code (270 atoms): 3,088 s on 32 vCPUs (Intel Xeon).", "r²SCAN single points at the full cutoff, on the fine mesh with a search for lower electronic states, and on the coarse mesh, in our DFT code, 6 runs (270 to 271 atoms): 75 to 147 s each on one H100.", "a search for forms and paths with the learned potential PET-OMat-S 1.0, which only proposes structures (271 atoms): 5,006 s on 8 vCPUs (AMD EPYC).", "a stretch of the search for the lowest path, which is many r²SCAN relaxations and elastic bands, in our DFT code, 12 runs (271 atoms): 2,742 to 17,414 s each on 16 vCPUs (AMD EPYC, Intel Xeon).", "a stretch of the search for the lowest path, which is many r²SCAN relaxations and elastic bands, in our DFT code, 3 runs (271 atoms): 748 to 2,708 s each on one H100.", "a search for forms and paths with the learned potential PET-MAD-S 1.6, which only proposes structures (271 atoms): 8,487 s on 16 vCPUs (Intel Xeon).", "single points in PBEsol, RPBE, optB86b-vdW, in our DFT code (271 atoms): 90 s on one H100."]}